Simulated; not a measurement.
{"series": "Guests put into the same voids of amorphous Ta₅₀C₂₅N₂₅, in which only the guest changes", "guest": "V", "host": "amorphous Ta₅₀C₂₅N₂₅", "what": "One extra V atom, put in turn into each cell's roomiest void and the roomiest that lies 4.5 Å or more from that, and the lowest way that was found out of the place in which it comes to rest. That can be the site of a host atom, which it has pushed away. These are single hops, often uphill or with neighbours moving too, and not a path across the film.", "method": "Plane-wave PAW DFT in our DFT code, in neutral cells at the host's own lattice, with a Gaussian smearing of 0.1 eV and no vibrational terms. r²SCAN relaxed the atoms to about 0.025 eV/Å, and ran climbing-image elastic bands to 0.06, at the one k-point (¼, ¼, ¼) and without the program's default test that a top has only one unstable direction. Its energies are single points with a search for lower electronic states, on a shifted 2×2×2 mesh, with a smooth cutoff centred on 510 eV, and are extrapolated to no smearing. PBEsol and RPBE have the same structures, scaled to the host's volume in that functional, with no relaxation or search of their own, so a very low barrier can come out negative. They start from r²SCAN's state, or for a foreign guest from V to Ni afresh, with a moment on it.", "search": "The learned potential PET-MAD-S 1.6 let the guest fall, up to six times, to any lower state that it found within 2 Å or behind a barrier under 0.3 eV. It then pulled it in up to 16 directions until it rested in a well 2 Å or more away, and relaxed up to six of those paths. r²SCAN ran up to four of the lowest. From r²SCAN's start, another learned potential then made bands to up to 32 points around the guest, and r²SCAN ran up to three of the lowest. Where r²SCAN met a lower start, both searches proposed again from there, for up to six rounds in all. r²SCAN's lowest band from the last start that moves the guest 1.8 Å or more is given, with any that ends in a well preferred. In 1 of the voids a like guest's result pointed to a much lower path or site, so its path, or its whole structure with this guest in its place, was tried too, with more rounds from any lower start. ", "definitions": "The solution energy is the cell's with the guest, less the host's and that of an atom of the guest's element. Where the host relaxed to a lower state once the guest was taken out, that state is the reference (host_settled_by_eV). The barrier is the path's top over its start, and the top over the element is the sum of those two. Any settling of the glass along the path counts in its top and end. Where the guest's resting place includes the chief moves of a still lower state, which the same cell reached once a guest was taken out in another run, that one is the reference (host_settled_in_another_run_by_eV). An element's reference is its crystal, relaxed in each functional: body-centred cubic V. A rate is (kT/h) exp(−barrier/kT), with that prefactor assumed, for a guest that is already at the start. It ignores the hop back, and so is no rate of diffusion. Neighbours lie within 0.45 Å of the sum of the two covalent radii. Charges and volumes are Bader's, and are null where the program warned of unstable basins at or beside the guest, and for Be, whose charges proved erratic. Moments are Hirshfeld's, and in a host that is otherwise no magnet a small one on the cell alone may be an artefact. atoms_near lists those within 3.6 Å of the guest, by their x, y and z from it in Å. band is at the one k-point, and gives each image's distance of the guest from its start in Å, and its energy in eV. Of the other bands, an unfinished one was usually stopped as too high, so its top is no saddle, and one to no well ends under 0.05 eV below its top. band's_warnings are the program's own codes. estimated_change_at_a_relaxed_volume_eV comes from the pressures and the bulk modulus, and isn't included in any value.", "lab_check": "This missed its check. It rests on three loose measurements of Cu's activation energy, with a mark of 25% on average. The last probably includes the energy of solution, and our mean top over the element is 58% under it. We found no value that we could use for amorphous Ta–N, Ta–Si–N, Ti–Si–N, W–N or a carbide. In 32 scored cases in metallic glasses the same barrier was on average 53% off, and too low in all. So these single hops' barriers and rates shouldn't be taken for those of long-range diffusion. No solution energy was checked.", "known_errors": "Sites differ, so in nitrides and carbides a case's mean solution energy has a standard error of about 0.24 eV (34% of its typical size), and its mean barrier one of 0.23 eV (18%). In other hosts those are 0.16 eV (26%) and 0.18 eV (16%). A missed path leaves a barrier too high, and a missed site leaves a solution energy too high and usually its barrier too low. A settling of the glass that no run exposed counts as binding, and leaves a solution energy too low. The later rounds of the search lowered the first round's top by over 0.1 eV in 161 of 791 voids. In 5% of hops the motion across the top is chiefly the host's, so the barrier of the guest's own step may differ. In 15 cases, a search twice as hard from another seed moved 90 solution energies by a mean of 0.24 eV (31% of their mean size): 22 down and 14 up by over 0.1 eV, and at worst by 2.0. It moved 88 barriers by a mean of 0.29 eV (22% of their mean size): 22 down and 24 up by over 0.1 eV, and at worst by 2.5. It moved those 15 cases' mean barriers by a mean of 0.16 eV (12% of their mean size). Going from the one k-point to the mesh moved 1309 barriers of voids and vacancies by a mean of 0.05 eV (5% of their mean size), and a 3×3×3 mesh then moved 16 voids' barriers by a mean of 0.02 eV (1% of their mean size). VASP's r²SCAN, on the same structures, differed from 23 barriers by a mean of 0.005 eV (0.5% of their mean size). The test of a top's order left 13 voids' barriers unchanged, 12 of them in metallic glasses. Three more, in trial cells of nitrides, gave no comparison, as the repeat found a lower start. No larger cell was tried.", "the_host": {"cells": "3 periodic cells with no surface, chosen from four or five for a low energy and no strong Bragg peak, though so small a cell can be partly ordered or demixed. Learned potentials quenched them from the melt (NEP89, under 1 GPa, at about 800 K/ps; PET-MAD-S 1.6 at about 400 K/ps), with springs to keep hot anions from pairing. The learned PET-MAD-S 1.6 annealed each briefly and kept whichever of 370 or more local disturbances, swaps of unlike atoms among them, lowered it, and r²SCAN relaxed it to about zero stress. Such a glass can still settle further, and a deposited film can be more porous, less pure or crystalline.", "atoms_in_a_cell": {"C": 28, "N": 28, "Ta": 56}, "in_r²SCAN_without_spin": {"density_g_cm3": 13.26, "one_cell's_rough_bulk_modulus_GPa": 240, "states_at_the_Fermi_level_per_eV_and_atom": 0.29, "mean_Bader_charges_e": {"C": -1.75, "N": -1.7, "Ta": 1.73}}}, "over_the_voids": {"solution_energy_eV": {"count": 6, "mean": {"r²SCAN": -0.77, "PBEsol": -1.06, "RPBE": -0.64}, "r²SCAN's_range": [-2.25, 0.4], "r²SCAN's_standard_error": 0.37, "methods'_agreement_beyond_0.05_eV": {"on_each_member's_sign": {"agree": 6, "disagree": 0}, "on_each_pair's_order": {"agree": 13, "disagree": 1, "too_close_to_tell": 1}}}, "barrier_eV": {"count": 6, "mean": {"r²SCAN": 2.24, "PBEsol": 2.22, "RPBE": 2.07}, "r²SCAN's_range": [1.52, 3.32], "r²SCAN's_standard_error": 0.26, "methods'_agreement_beyond_0.05_eV": {"on_each_member's_sign": {"agree": 6, "disagree": 0}, "on_each_pair's_order": {"agree": 15, "disagree": 0}}}, "top_over_the_element_eV": {"count": 6, "mean": {"r²SCAN": 1.47, "PBEsol": 1.16, "RPBE": 1.43}, "r²SCAN's_range": [2.59], "r²SCAN's_standard_error": 0.26, "methods'_agreement_beyond_0.05_eV": {"on_each_member's_sign": {"agree": 6, "disagree": 0}, "on_each_pair's_order": {"agree": 13, "disagree": 2}}}}, "voids": [{"cell": 1, "solution_energy_eV": {"r²SCAN": -0.38, "PBEsol": -0.95, "RPBE": -0.27}, "barrier_eV": {"r²SCAN": 1.52, "PBEsol": 1.43, "RPBE": 1.35}, "top_over_the_element_eV": {"r²SCAN": 1.14, "PBEsol": 0.48, "RPBE": 1.08}, "end_over_start_eV": {"r²SCAN": 0.99, "PBEsol": 1.09, "RPBE": 0.9}, "log10_of_the_hop's_rate_per_s": {"100 °C": {"r²SCAN": -7.6, "PBEsol": -6.4, "RPBE": -5.3, "spread": 2.3}, "400 °C": {"r²SCAN": 1.8, "PBEsol": 2.5, "RPBE": 3.1, "spread": 1.3}}, "in_r²SCAN": {"start's_distance_from_the_void_Å": 0.2, "at_the_start": {"neighbours": {"C": {"count": 2, "shortest_Å": 2.16, "mean_Å": 2.26}, "N": {"count": 3, "shortest_Å": 2.14, "mean_Å": 2.17}, "Ta": {"count": 8, "shortest_Å": 2.54, "mean_Å": 2.86}}, "charge_e": 1.04, "volume_Å³": 10.0, "moment_μB": 0.0}, "host_atoms_displaced_over_1_Å_at_the_start": {}, "rise_in_the_cell's_pressure_on_insertion_GPa": -0.26, "estimated_change_at_a_relaxed_volume_eV": {"solution_energy": 0.0, "barrier": 0.0}, "at_the_top": {"neighbours": {"C": {"count": 3, "shortest_Å": 1.98, "mean_Å": 2.23}, "Ta": {"count": 10, "shortest_Å": 2.48, "mean_Å": 3.01}}, "charge_e": 0.89, "volume_Å³": 10.9, "moment_μB": 0.0}, "moving_most_across_the_top": "the guest", "at_the_end": {"neighbours": {"C": {"count": 4, "shortest_Å": 1.97, "mean_Å": 2.19}, "Ta": {"count": 8, "shortest_Å": 2.47, "mean_Å": 2.95}}, "charge_e": 0.96, "volume_Å³": 10.6, "moment_μB": 0.0}, "jump_Å": 2.12, "neighbours_left_behind": 6, "other_atoms_that_moved_over_1_Å": [], "band": [[0.0, 0.0], [0.2, 0.23], [0.7, 0.89], [1.2, 1.54], [1.6, 1.37], [1.7, 1.35], [1.9, 1.09], [1.9, 0.95], [1.9, 1.01], [1.9, 1.01], [2.1, 1.03]], "band's_warnings": ["neb_end_point"], "other_bands'_tops_eV": ["1.54", "1.54", "3.03 (unfinished)", "4.09 (unfinished)"], "moved_with_spin": true, "rise_in_the_cell's_pressure_from_start_to_top_GPa": -0.13}}, {"cell": 1, "solution_energy_eV": {"PBEsol": -1.37, "RPBE": -0.84}, "barrier_eV": {"r²SCAN": 1.81, "PBEsol": 1.67, "RPBE": 1.58}, "top_over_the_element_eV": {"PBEsol": 0.29, "RPBE": 0.74}, "end_over_start_eV": {"r²SCAN": 1.35, "PBEsol": 1.25, "RPBE": 1.18}, "log10_of_the_hop's_rate_per_s": {"100 °C": {"r²SCAN": -11.5, "PBEsol": -9.6, "RPBE": -8.4, "spread": 3.1}, "400 °C": {"r²SCAN": -0.4, "PBEsol": 0.7, "RPBE": 1.3, "spread": 1.7}}, "host_settled_by_eV": {"r²SCAN": 0.26}, "in_r²SCAN": {"start's_distance_from_the_void_Å": 0.4, "at_the_start": {"neighbours": {"C": {"count": 1, "shortest_Å": 2.05, "mean_Å": 2.05}, "N": {"count": 3, "shortest_Å": 1.93, "mean_Å": 2.07}, "Ta": {"count": 10, "shortest_Å": 2.59, "mean_Å": 2.94}}, "charge_e": 1.12, "volume_Å³": 9.5, "moment_μB": 0.0}, "host_atoms_displaced_over_1_Å_at_the_start": {"C": 1, "N": 1, "Ta": 1}, "rise_in_the_cell's_pressure_on_insertion_GPa": 0.86, "estimated_change_at_a_relaxed_volume_eV": {"solution_energy": 0.03, "barrier": 0.0}, "at_the_top": {"neighbours": {"C": {"count": 2, "shortest_Å": 2.0, "mean_Å": 2.05}, "N": {"count": 2, "shortest_Å": 2.07, "mean_Å": 2.11}, "Ta": {"count": 10, "shortest_Å": 2.69, "mean_Å": 3.05}}, "charge_e": 1.19, "volume_Å³": 9.5, "moment_μB": 0.0}, "moving_most_across_the_top": "N, 4.1 Å from the guest", "at_the_end": {"neighbours": {"C": {"count": 4, "shortest_Å": 2.04, "mean_Å": 2.18}, "Ta": {"count": 9, "shortest_Å": 2.65, "mean_Å": 3.03}}, "charge_e": 1.15, "volume_Å³": 10.9, "moment_μB": 0.7, "cell's_moment_μB": 0.8, "moment's_size_in_each_method_μB": {"r²SCAN": 0.7, "PBEsol": 0.0, "RPBE": 0.2}}, "jump_Å": 2.8, "neighbours_left_behind": 9, "other_atoms_that_moved_over_1_Å": ["Ta 2.4", "Ta 2.2", "N 1.7", "N 1.7", "C 1.4"], "band": [[0.0, 0.0], [0.0, 0.38], [0.6, 1.04], [0.9, 1.31], [1.1, 1.86], [1.4, 1.59], [1.3, 1.74], [1.1, 1.6], [1.7, 1.6], [2.5, 1.58], [2.8, 1.44]], "other_bands'_tops_eV": ["2.85", "3.04", "3.19", "2.98 (unfinished)", "3.16 (unfinished)", "3.72 (unfinished)"], "moved_with_spin": true, "rise_in_the_cell's_pressure_from_start_to_top_GPa": 0.36}}, {"cell": 2, "solution_energy_eV": {"PBEsol": -1.26, "RPBE": -0.99}, "barrier_eV": {"PBEsol": 2.83, "RPBE": 2.36}, "top_over_the_element_eV": {"PBEsol": 1.58, "RPBE": 1.37}, "end_over_start_eV": {"PBEsol": 1.96, "RPBE": 1.79}, "log10_of_the_hop's_rate_per_s": {"100 °C": {"r²SCAN": -21.7, "PBEsol": -25.4, "RPBE": -19.0, "spread": 6.4}, "400 °C": {"r²SCAN": -6.1, "PBEsol": -8.1, "RPBE": -4.5, "spread": 3.6}}, "in_r²SCAN": {"start's_distance_from_the_void_Å": 0.4, "at_the_start": {"neighbours": {"C": {"count": 3, "shortest_Å": 2.01, "mean_Å": 2.22}, "N": {"count": 2, "shortest_Å": 2.0, "mean_Å": 2.12}, "Ta": {"count": 11, "shortest_Å": 2.64, "mean_Å": 3.04}}, "charge_e": 1.14, "volume_Å³": 9.3, "moment_μB": 0.3, "cell's_moment_μB": 0.2, "moment's_size_in_each_method_μB": {"r²SCAN": 0.3, "PBEsol": 0.0, "RPBE": 0.0}}, "host_atoms_displaced_over_1_Å_at_the_start": {}, "rise_in_the_cell's_pressure_on_insertion_GPa": 1.52, "estimated_change_at_a_relaxed_volume_eV": {"solution_energy": 0.01, "barrier": -0.07}, "at_the_top": {"neighbours": {"C": {"count": 2, "shortest_Å": 1.94, "mean_Å": 1.98}, "N": {"count": 1, "shortest_Å": 2.51, "mean_Å": 2.51}, "Ta": {"count": 8, "shortest_Å": 2.43, "mean_Å": 2.94}}, "charge_e": 0.9, "volume_Å³": 11.2, "moment_μB": 0.0}, "moving_most_across_the_top": "the guest", "at_the_end": {"neighbours": {"C": {"count": 2, "shortest_Å": 2.0, "mean_Å": 2.01}, "N": {"count": 2, "shortest_Å": 2.09, "mean_Å": 2.1}, "Ta": {"count": 8, "shortest_Å": 2.42, "mean_Å": 2.93}}, "charge_e": 1.12, "volume_Å³": 9.1, "moment_μB": 0.0}, "jump_Å": 3.03, "neighbours_left_behind": 10, "other_atoms_that_moved_over_1_Å": ["Ta 1.5"], "band": [[0.0, 0.0], [0.2, 0.06], [0.2, 0.11], [0.3, 0.43], [0.8, 1.15], [1.7, 2.07], [2.0, 2.22], [2.2, 2.65], [2.8, 2.45], [3.0, 2.47], [3.0, 1.85]], "band's_warnings": ["neb_end_point"], "other_bands'_tops_eV": ["3.84", "3.87", "3.90 (unfinished)", "4.02 (unfinished)", "5.56 (unfinished)"], "moved_with_spin": true, "rise_in_the_cell's_pressure_from_start_to_top_GPa": 1.61}}, {"cell": 2, "solution_energy_eV": {"r²SCAN": 0.4, "PBEsol": 0.28, "RPBE": 0.49}, "barrier_eV": {"r²SCAN": 2.19, "PBEsol": 2.25, "RPBE": 1.98}, "top_over_the_element_eV": {"r²SCAN": 2.59, "PBEsol": 2.53, "RPBE": 2.47}, "end_over_start_eV": {"r²SCAN": 0.38, "PBEsol": 0.5, "RPBE": 0.35}, "log10_of_the_hop's_rate_per_s": {"100 °C": {"r²SCAN": -16.7, "PBEsol": -17.5, "RPBE": -13.9, "spread": 3.6}, "400 °C": {"r²SCAN": -3.3, "PBEsol": -3.7, "RPBE": -1.7, "spread": 2.0}}, "in_r²SCAN": {"start's_distance_from_the_void_Å": 0.0, "at_the_start": {"neighbours": {"C": {"count": 2, "shortest_Å": 2.35, "mean_Å": 2.44}, "N": {"count": 2, "shortest_Å": 2.09, "mean_Å": 2.11}, "Ta": {"count": 9, "shortest_Å": 2.57, "mean_Å": 2.93}}, "charge_e": 0.78, "volume_Å³": 10.8, "moment_μB": 0.5, "cell's_moment_μB": 0.6, "moment's_size_in_each_method_μB": {"r²SCAN": 0.5, "PBEsol": 0.0, "RPBE": 0.0}}, "host_atoms_displaced_over_1_Å_at_the_start": {}, "rise_in_the_cell's_pressure_on_insertion_GPa": 1.3, "estimated_change_at_a_relaxed_volume_eV": {"solution_energy": 0.02, "barrier": -0.06}, "at_the_top": {"neighbours": {"C": {"count": 2, "shortest_Å": 2.17, "mean_Å": 2.18}, "N": {"count": 2, "shortest_Å": 1.89, "mean_Å": 2.05}, "Ta": {"count": 9, "shortest_Å": 2.5, "mean_Å": 3.03}}, "charge_e": 0.91, "volume_Å³": 10.7, "moment_μB": 0.3, "cell's_moment_μB": 0.3, "moment's_size_in_each_method_μB": {"r²SCAN": 0.3, "PBEsol": 0.0, "RPBE": 0.0}, "atoms_near": "N 0.72 -0.46 1.68; C -0.72 2.05 -0.07; C 0.71 2.01 -0.51; N -1.81 -0.83 0.97; Ta -0.82 0.91 -2.18; Ta -1.27 -2.07 -0.72; Ta 2.10 1.07 1.11; Ta -1.62 0.97 2.00; C -0.94 -1.11 -2.66; N 0.21 -3.07 0.74; Ta 2.16 1.22 -2.04; Ta -0.81 -2.12 2.28; N 3.19 -0.94 0.51; Ta -3.39 -0.11 -0.22; Ta 2.05 -2.26 1.53; C 1.09 2.19 2.62"}, "moving_most_across_the_top": "the guest", "at_the_end": {"neighbours": {"C": {"count": 3, "shortest_Å": 2.0, "mean_Å": 2.33}, "N": {"count": 2, "shortest_Å": 1.98, "mean_Å": 2.06}, "Ta": {"count": 9, "shortest_Å": 2.43, "mean_Å": 2.99}}, "charge_e": 1.0, "volume_Å³": 10.4, "moment_μB": 0.0}, "jump_Å": 2.33, "neighbours_left_behind": 7, "other_atoms_that_moved_over_1_Å": ["Ta 1.4"], "band": [[0.0, 0.0], [0.1, 0.19], [0.2, 0.65], [0.5, 1.75], [1.1, 2.24], [1.6, 1.51], [1.9, 0.93], [2.3, 0.44]], "other_bands'_tops_eV": ["2.25", "3.27 (unfinished)", "3.79 (unfinished)"], "moved_with_spin": true, "rise_in_the_cell's_pressure_from_start_to_top_GPa": 1.68}}, {"cell": 3, "solution_energy_eV": {"r²SCAN": -2.25, "PBEsol": -2.32, "RPBE": -2.02}, "barrier_eV": {"r²SCAN": 3.32, "PBEsol": 3.22, "RPBE": 3.23}, "top_over_the_element_eV": {"r²SCAN": 1.07, "PBEsol": 0.9, "RPBE": 1.21}, "end_over_start_eV": {"r²SCAN": 3.07, "PBEsol": 2.9, "RPBE": 2.93}, "log10_of_the_hop's_rate_per_s": {"100 °C": {"r²SCAN": -32.0, "PBEsol": -30.6, "RPBE": -30.8, "spread": 1.4}, "400 °C": {"r²SCAN": -11.7, "PBEsol": -11.0, "RPBE": -11.1, "spread": 0.7}}, "host_settled_in_another_run_by_eV": {"r²SCAN": 0.38}, "in_r²SCAN": {"start's_distance_from_the_void_Å": 0.4, "at_the_start": {"neighbours": {"C": {"count": 3, "shortest_Å": 2.05, "mean_Å": 2.1}, "N": {"count": 1, "shortest_Å": 2.18, "mean_Å": 2.18}, "Ta": {"count": 10, "shortest_Å": 2.74, "mean_Å": 2.96}}, "charge_e": 1.05, "volume_Å³": 9.7, "moment_μB": 0.0}, "host_atoms_displaced_over_1_Å_at_the_start": {"N": 1}, "rise_in_the_cell's_pressure_on_insertion_GPa": 1.24, "estimated_change_at_a_relaxed_volume_eV": {"solution_energy": -0.02, "barrier": 0.0}, "at_the_top": {"neighbours": {"C": {"count": 3, "shortest_Å": 2.0, "mean_Å": 2.33}, "N": {"count": 1, "shortest_Å": 2.04, "mean_Å": 2.04}, "Ta": {"count": 7, "shortest_Å": 2.62, "mean_Å": 2.86}}, "charge_e": 1.05, "volume_Å³": 10.6, "moment_μB": 0.8, "cell's_moment_μB": 0.8, "moment's_size_in_each_method_μB": {"r²SCAN": 0.8, "PBEsol": 0.0, "RPBE": 0.3}}, "moving_most_across_the_top": "the guest", "at_the_end": {"neighbours": {"C": {"count": 2, "shortest_Å": 1.99, "mean_Å": 2.18}, "N": {"count": 2, "shortest_Å": 2.08, "mean_Å": 2.1}, "Ta": {"count": 9, "shortest_Å": 2.49, "mean_Å": 3.04}}, "charge_e": 1.05, "volume_Å³": 10.3, "moment_μB": 0.0}, "jump_Å": 2.28, "neighbours_left_behind": 7, "other_atoms_that_moved_over_1_Å": ["C 1.4", "C 1.3"], "band": [[0.0, 0.0], [0.0, 0.37], [0.1, 0.71], [0.5, 1.49], [1.1, 2.76], [1.8, 3.22], [2.3, 2.92]], "other_bands'_tops_eV": ["3.22", "3.22 (to no well)", "3.54 (unfinished)", "3.55 (unfinished)", "3.60 (unfinished)", "3.47 (unfinished)"], "moved_with_spin": true, "rise_in_the_cell's_pressure_from_start_to_top_GPa": 0.02}}, {"cell": 3, "doubts": ["Some of these results are doubtful; see the notes after them."], "solution_energy_eV": {"r²SCAN": -0.37, "PBEsol": -0.74, "RPBE": -0.23}, "barrier_eV": {"r²SCAN": 2.02, "PBEsol": 1.91, "RPBE": 1.93}, "top_over_the_element_eV": {"r²SCAN": 1.66, "PBEsol": 1.17, "RPBE": 1.7}, "end_over_start_eV": {"r²SCAN": -0.97, "PBEsol": -0.74, "RPBE": -1.01}, "log10_of_the_hop's_rate_per_s": {"100 °C": {"r²SCAN": -14.4, "PBEsol": -13.0, "RPBE": -13.1, "spread": 1.4}, "400 °C": {"r²SCAN": -2.0, "PBEsol": -1.2, "RPBE": -1.3, "spread": 0.8}}, "host_settled_by_eV": {"r²SCAN": 0.38}, "in_r²SCAN": {"start's_distance_from_the_void_Å": 0.2, "at_the_start": {"neighbours": {"C": {"count": 2, "shortest_Å": 2.15, "mean_Å": 2.33}, "N": {"count": 3, "shortest_Å": 1.97, "mean_Å": 2.11}, "Ta": {"count": 10, "shortest_Å": 2.65, "mean_Å": 3.02}}, "charge_e": 1.19, "volume_Å³": 9.3, "moment_μB": 0.9, "cell's_moment_μB": 1.1, "moment's_size_in_each_method_μB": {"r²SCAN": 0.9, "PBEsol": 0.0, "RPBE": 0.5}, "atoms_near": "N -0.80 -0.57 1.70; N -1.61 1.34 -0.10; C 1.53 1.17 -0.96; N 1.43 -1.53 0.87; C -1.59 -1.44 -1.29; Ta -0.24 2.22 -1.43; Ta -0.96 -2.44 0.71; Ta 1.06 0.04 2.50; Ta 0.12 -1.16 -2.58; Ta 2.85 -0.26 -0.09; Ta -2.48 0.52 1.56; N -0.53 0.77 -2.84; Ta 1.61 2.36 0.94; N 2.07 -1.44 -1.89; N 0.03 2.02 2.42; Ta -2.47 0.53 -1.92"}, "host_atoms_displaced_over_1_Å_at_the_start": {"N": 1}, "rise_in_the_cell's_pressure_on_insertion_GPa": 0.69, "estimated_change_at_a_relaxed_volume_eV": {"solution_energy": -0.01, "barrier": 0.01}, "at_the_top": {"neighbours": {"C": {"count": 2, "shortest_Å": 2.13, "mean_Å": 2.15}, "N": {"count": 3, "shortest_Å": 1.98, "mean_Å": 2.13}, "Ta": {"count": 8, "shortest_Å": 2.83, "mean_Å": 3.04}}, "charge_e": 1.36, "volume_Å³": 9.4, "moment_μB": 1.2, "cell's_moment_μB": 1.4, "moment's_size_in_each_method_μB": {"r²SCAN": 1.2, "PBEsol": 0.0, "RPBE": 0.7}}, "moving_most_across_the_top": "Ta, 2.9 Å from the guest", "at_the_end": {"neighbours": {"C": {"count": 1, "shortest_Å": 1.94, "mean_Å": 1.94}, "N": {"count": 2, "shortest_Å": 1.92, "mean_Å": 1.95}, "Ta": {"count": 10, "shortest_Å": 2.81, "mean_Å": 3.18}}, "charge_e": 1.24, "volume_Å³": 10.9, "moment_μB": 0.2, "cell's_moment_μB": 0.2}, "jump_Å": 2.71, "neighbours_left_behind": 9, "other_atoms_that_moved_over_1_Å": ["Ta 2.9"], "band": [[0.0, 0.0], [0.4, 0.18], [0.9, 0.6], [1.1, 0.82], [1.3, 2.04], [1.6, 1.6], [1.8, 1.14], [2.5, 0.55], [2.6, -0.13], [2.7, -0.54], [2.7, -0.86]], "other_bands'_tops_eV": ["2.04", "2.24 (unfinished)", "2.67 (unfinished)", "3.10 (unfinished)"], "proposed_paths_that_gave_no_band": 1, "moved_with_spin": true, "rise_in_the_cell's_pressure_from_start_to_top_GPa": -0.59}, "notes_on_the_results": {"doubts": ["The host settled by 0.4 eV around this guest, so its cell is no longer quite the one that other guests met."]}}], "run_times": ["a search for paths on the learned potential PET-MAD-S 1.6 (113 atoms): 2,901 s on 16 vCPUs (Intel Xeon).", "r²SCAN relaxations and elastic bands in our DFT code, for a guest in a void, 21 runs (113 atoms): 111 to 485 s each on one H100.", "searches for saddles and their ends with a learned potential, and not DFT, 10 runs (113 atoms): 50 to 152 s each on one shared H100.", "a search for paths on the learned potential PET-MAD-S 1.6, 4 runs (113 atoms): 2,453 to 4,298 s each on 4 vCPUs (AMD EPYC, Intel Xeon).", "searches for lower electronic states, and single points in r²SCAN, PBEsol and RPBE, in our DFT code, 9 runs (112 to 113 atoms): 42 to 131 s each on one H100.", "r²SCAN relaxation of an element's crystal in our DFT code (1 atoms): 10 s on 8 vCPUs (AMD EPYC).", "PBEsol relaxation of an element's crystal in our DFT code (1 atoms): 8 s on 8 vCPUs (AMD EPYC).", "RPBE relaxation of an element's crystal in our DFT code (1 atoms): 8 s on 8 vCPUs (AMD EPYC).", "searches for lower electronic states, and single points in r²SCAN, PBEsol and RPBE, in our DFT code, 2 runs (112 atoms): 37 to 47 s each on one H200."]}